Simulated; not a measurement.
{"molecule": "MoF5Cl", "what": "The cross section and rate for the ionisation of chloropentafluoromolybdenum by electrons, with its polarisability, in the gas", "formula": "ClF5Mo", "about": "Each species is calculated as one molecule in vacuum, in its lowest form found. Molecules are chosen to fill series, and some have never been made.", "series": ["The ions of MF5Cl, in the gas", "The ions of MoF5X, in the gas", "The ions of MoFₙCl, in the gas", "The ions of MoF₆₋ₙClₙ, in the gas"], "method": {"structure": "The lowest form found of the neutral, a singlet, from starts that the learned potential OrbMol-v2 proposed. It was relaxed in ωB97X-D3(BJ), in PySCF.", "cross_section": "The binary-encounter-Bethe (BEB) model of Kim and Rudd (Phys. Rev. A 50, 3954), a formula with no fitted constant, on the binding and kinetic energies of Hartree–Fock orbitals from PySCF 2.15.1. Those are in def2-TZVP. The level with the largest share (95%) of the orbital that ωB97X-D3(BJ)'s ion lacks is moved to ωB97M-V's vertical ionisation energy, as is any that lies above that, and the others keep Hartree–Fock's energies, which are often too deep. The rates depend strongly on those levels, so they're rougher than the peak. It's the total over all the ions that a collision gives, but leaves out excitation followed by autoionisation. Orbitals of like energies are listed together. Atoms beyond Ne have that basis uncontracted, and SBKJC core potentials, after Huo and Kim (Chem. Phys. Lett. 319, 576). Ionisation from those cores is left out.", "on_G₀W₀'s_levels": "The same sum, on ωB97X-D3(BJ)'s orbitals in that basis, with their binding energies from PySCF's G₀W₀ (density-fitted, by analytic continuation), and with no level moved. Each estimates a band of the photoelectron spectrum, without spin–orbit coupling, though beyond about 20 eV a real band often breaks up into satellites. Levels that DFT puts deeper than 40 eV only keep DFT's energies, and are marked so. A level's make-up is Löwdin's, in the free atoms' orbitals.", "dipole_and_polarisability": "ωB97M-V without its VV10 term, in PySCF, with all electrons in x2c-TZVPPall and diffuse functions. The polarisability is the electronic part alone, from the dipole in small static fields."}, "checks_against_measurements": ["On 1 measured peak cross section of a transition metal's compound, BEB on Hartree–Fock's levels is off by 0.30 Å² (2.0%), but that is too few to judge. BEB on G₀W₀'s levels is off by 9.7%.", "The rates, and the cross sections away from the peak, aren't checked.", "On 23 measured first photoelectron bands of transition metals' compounds (mostly closed shells), G₀W₀ is off by a mean of 0.25 eV (2.6%) and at most 0.7 eV, which passes the limit of 5% that was set beforehand. Their deeper levels aren't checked.", "On 16 measured polarisabilities (of hydrides, halides, three metallocenes and OsO4), ωB97M-V is off by a mean of 0.31 Å³ (3.6%), which passes the limit of 6% that was set beforehand, as do its trends. It had no case like this one, so this counts as unchecked."], "vertical_ionisation_energy_eV": {"ωB97M-V": 12.82, "PBE0-D3(BJ)": 12.77, "r²SCAN-D4": 12.63, "B2GP-PLYP-D3(BJ)": 12.75, "CCSD(T)": 12.81}, "Hartree–Fock_orbitals_[binding_eV,kinetic_eV,electrons]": [[14.3, 30.1, 4, "moved to the ionisation energy"], [15.7, 40.6, 2], [18.3, 89.3, 6], [18.8, 87.6, 6], [19.5, 81.6, 6], [20.4, 78.9, 2], [21.2, 69.7, 4], [21.7, 69.3, 2], [22.2, 77.3, 2], [22.9, 78.7, 2], [31.2, 16.7, 2], [43.7, 108.6, 6], [44.8, 104.1, 4], [60.3, 51.7, 6], [92.0, 33.8, 2], [717.2, 1013.4, 10]], "BEB_cross_section_Å²": {"15 eV": 0.329, "20 eV": 1.35, "30 eV": 4.5, "50 eV": 8.08, "70 eV": 9.59, "100 eV": 10.3, "200 eV": 9.43, "500 eV": 6.22, "1000 eV": 3.96}, "its_peak": {"eV": 112, "Å²": 10.3}, "BEB_rate_coefficient_for_Maxwellian_electrons_m³_per_s": {"kT = 2 eV": {"value": 4.4e-17, "with_the_methods'_highest_and_lowest_ionisation_energies": [4.4e-17, 4.9e-17]}, "kT = 3 eV": {"value": 5.7e-16, "with_the_methods'_highest_and_lowest_ionisation_energies": [5.7e-16, 6.1e-16]}, "kT = 5 eV": {"value": 5.7e-15, "with_the_methods'_highest_and_lowest_ionisation_energies": [5.7e-15, 5.9e-15]}, "kT = 10 eV": {"value": 4.3e-14, "with_the_methods'_highest_and_lowest_ionisation_energies": [4.3e-14, 4.4e-14]}}, "on_G₀W₀'s_levels": {"G₀W₀_levels_[binding_eV,kinetic_eV,electrons,make-up]": [[13.0, 34.3, 4, "84% Cl 3p"], [14.2, 47.3, 2, "66% Cl 3p, 28% F 2p"], [15.3, 91.1, 6, "99% F 2p"], [15.9, 89.6, 6, "99% F 2p"], [16.4, 82.3, 6, "94% F 2p"], [17.4, 78.6, 2, "85% F 2p"], [18.1, 66.0, 4, "66% F 2p, 30% Mo 4d"], [18.5, 66.9, 2, "68% F 2p, 31% Mo 4d"], [18.8, 77.1, 2, "67% F 2p, 20% Mo 4d"], [19.4, 80.1, 2, "70% F 2p, 21% Mo 4d"], [26.2, 16.8, 2, "89% Cl 3s"], [36.8, 110.3, 6, "94% F 2s"], [37.7, 105.0, 4, "84% F 2s"], [52.7, 50.9, 6, "95% Mo 4p", "DFT's"], [79.8, 33.6, 2, "97% Mo 4s", "DFT's"], [675.3, 1012.9, 10, "100% F 1s", "DFT's"]], "BEB_cross_section_Å²": {"15 eV": 0.305, "20 eV": 2.24, "30 eV": 6.25, "50 eV": 10.4, "70 eV": 12.0, "100 eV": 12.7, "200 eV": 11.4, "500 eV": 7.41, "1000 eV": 4.69}, "its_peak": {"eV": 105, "Å²": 12.7}, "BEB_rate_coefficient_for_Maxwellian_electrons_m³_per_s": {"kT = 2 eV": 5.5e-17, "kT = 3 eV": 7.9e-16, "kT = 5 eV": 8.1e-15, "kT = 10 eV": 5.9e-14}, "agreement": "Its first level, at 13.02 eV, is 1% above ωB97M-V's vertical ionisation energy without its spin–orbit shift. Its peak is 23% above that on Hartree–Fock's levels, and its rate at kT = 3 eV is 39% above theirs."}, "in_ωB97M-V": {"dipole_moment_D": 1.0, "mean_polarisability_Å³": 9.61}, "atoms_in_ωB97X-D3(BJ)_Å": "Mo 0.000 0.000 0.000; F 0.746 1.420 -0.858; F 0.491 -1.084 -1.376; F -0.560 1.100 1.336; F -1.564 0.343 -0.880; F -0.820 -1.405 0.816; Cl 1.914 -0.421 1.082", "run_times": ["ωB97X-D3(BJ) relaxations of a neutral species, with its vibrations, and its single points in four functionals and with spin–orbit coupling, and its ions at that structure, its Hartree–Fock orbitals and its dipole in small fields, in PySCF (7 atoms): 799 s on 8 vCPUs (AMD EPYC).", "ωB97X-D3(BJ) single points of a neutral and its cation, with the neutral's Hartree–Fock orbitals and G0W0 levels, in PySCF (7 atoms): 162 s on 4 vCPUs (Intel Xeon)."]}